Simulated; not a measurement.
{"formula": "Rb2MgSnS4", "space_group": "I-4", "property": "band gap", "method": {"name": "HSE06, without phonons or spin–orbit coupling, but for the values that name the coupling", "program": "dft", "known_error": "In our tests on 150 semiconductors to which it gave 1 to 4 eV, HSE06 missed the measured gap by 0.3 eV on average, and was up to about 1 eV too narrow in ionic ones."}, "notes": ["The change that spin–orbit coupling makes to the gap is from HSE06 made self-consistent with it."], "values": {"band_gap_eV": 3.58, "gap_type": "direct", "valence_top_at": "Γ", "conduction_bottom_at": "Γ", "least_direct_gap_eV": 3.58, "band_gap_with_spin_orbit_eV": 3.58, "least_direct_gap_with_spin_orbit_eV": 3.58}, "structure": {"cell": {"a": 7.365, "c": 8.517}, "sites": [["Rb", "2a", 0, 0, 0], ["Rb", "2c", 0, 0.5, 0.25], ["Mg", "2b", 0, 0, 0.5], ["Sn", "2d", 0, 0.5, 0.75], ["S", "8g", 0.1553, 0.2634, 0.6099]], "relaxed_in": "r²SCAN+rVV10", "starting_structure": "a calculated one from the Alexandria database"}, "ground_state": {"method": "r²SCAN+rVV10", "program": "dft", "energy_above_hull_meV_per_atom": 24, "band_gap_eV": 3.0, "band_gap_with_spin_orbit_eV": 3.0, "magnetic_order": "none"}, "run_times": {"this_property": ["HSE06 single point with band energies (8 atoms, 3×3×3 k-mesh, bands at 5 k-points): 16 s on 16 vCPUs (Intel Xeon).", "HSE06 single point (8 atoms, 16 k-points): 9 s on 16 vCPUs (Intel Xeon).", "HSE06+SOC single point (8 atoms, 16 k-points): 28 s on 16 vCPUs (Intel Xeon).", "Together these used 14 vCPU-minutes."]}}